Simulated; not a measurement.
{"material": "amorphous Zn₃₆Sn₃₀Ga₂₉In₅ oxide", "family": "amorphous oxide semiconductors", "design": {"base": "Zn", "second": "Sn", "second_percent": 30, "third": "In", "third_percent": 5, "fourth": "Ga", "fourth_percent": 29}, "nominal_atomic_percent": {"Ga": 11.74, "In": 2.02, "O": 59.51, "Sn": 12.15, "Zn": 14.57}, "method": "One cell of this glass, which learned potentials quenched from the melt and DFT then relaxed. One cell's values scatter about the glass's. Springs kept the hot anions from pairing. So fast a quench leaves more disorder than a real glass has, and the composition may really crystallise or unmix. VASP then calculated the cells in r²SCAN+rVV10 at one k-point, without spin. A cell counts as relaxed if no force is over 0.15 eV/Å. A learned potential proposes how the ions follow a strain or a field, and directions in which it slides are pinned. That can leave one cell's modulus a fifth too high. The moduli are Voigt's averages, an upper bound. Neighbours are counted within 1.32 times the cation's usual distance to its three nearest anions, and their means are over the cations. The mean bond length averages each kind of bond's median. The formation energy is from the elements' crystals and molecules, whose runs had their own cutoff and k-meshes, with no correction. The electrons' responses are plain r²SCAN's. ε∞ is from our DFT code, by perturbation theory on a 3×3×3 mesh, with the cells as VASP had relaxed them. The ions' part of κ is VASP's, with Born charges from a finite field at one k-point. The spectrum is VASP's, of independent electrons on a 3×3×3 mesh, with the empty bands raised by HSE06's shift. Tauc's line is fitted where α is 30,000 to 200,000 per cm, and no gap is given where it ends well below the cells' lowest transitions. The index is at 633 nm, from our DFT code's ε∞, with that spectrum's dispersion.", "check_against_measurements": {"summary": "Against measurements on dense films and bulk glasses of oxides and oxynitrides, this method's mean error, and its root-mean-square error in a change, were: density 1% low and 5% (45 cases); Young's modulus 18% low and 21% (29 cases); index 1% high and 3% (34 cases); dielectric constant κ 3% low and 37% (76 cases); Tauc gap 13% low and 23% (31 cases, and 1 with no value). Over amorphous materials of all sorts, they were 1% high and 2% for 50 bond lengths, and 1% high and 13% for 53 coordination numbers. No formation energy or thermal conductivity was compared. Those cases had ε∞ from VASP's finite field at one k-point, so the index and κ with our DFT code's ε∞ haven't been compared with measurements.", "properties": {"density": {"bar": "met", "least_change_taken_as_resolved": "12%"}, "Young's modulus": {"bar": "missed, with an error in a change of 21% (23% among films), against a bar of 11% and 64% for predicting no change", "least_change_taken_as_resolved": "26%"}, "refractive index": {"bar": "missed, with an error in a change of 4.1% among films, against a bar of 3.5% and 19% for predicting no change", "least_change_taken_as_resolved": "7%"}, "dielectric constant κ": {"bar": "missed, with an error in a change of 37% (45% among films), against a bar of 15% and 90% for predicting no change", "least_change_taken_as_resolved": "57%"}, "mean bond length": {"bar": "missed, with an error in a change of 2.7% among films, against a bar of 2% and 22% for predicting no change", "least_change_taken_as_resolved": "4%"}, "mean coordination number": {"bar": "missed, with an error in a change of 13% (15% among films), against a bar of 10% and 69% for predicting no change", "least_change_taken_as_resolved": "17%"}}}, "atoms_in_the_cell": {"Ga": 12, "In": 2, "O": 59, "Sn": 12, "Zn": 14}, "density_g_per_cm3": 5.954, "youngs_modulus_gpa": 122.483, "mean_coordination": 5.0, "mean_bond_length_angstrom": 2.005, "formation_energy_ev_per_atom": -1.778, "static_dielectric_constant": 12.157, "refractive_index": 2.059, "bulk_modulus_gpa": 111.099, "shear_modulus_gpa": 46.527, "electronic_dielectric_constant": 4.045, "hse06_gap_between_levels_at_gamma_ev": 2.329, "failures": [], "structure_from_the_learned_potential": {"cubic_cell_side_angstrom": 10.693, "positions_angstrom": {"Ga": [[7.462, 6.087, 3.854], [7.972, 3.446, 4.797], [9.285, 3.567, 7.952], [5.088, 3.9, 3.638], [5.978, 5.784, 6.588], [6.472, 7.521, 9.374], [7.387, 0.713, 2.808], [4.536, 1.023, 3.526], [4.08, 7.925, 7.319], [8.489, 7.145, 0.991], [3.253, 10.324, 5.55], [0.176, 5.236, 10.682]], "In": [[1.006, 0.652, 2.946], [4.063, 3.353, 6.513]], "O": [[3.016, 1.295, 6.454], [0.131, 2.898, 8.787], [6.833, 6.813, 0.355], [9.946, 6.827, 10.584], [5.105, 2.367, 4.872], [1.725, 0.52, 8.745], [1.65, 7.292, 1.234], [9.399, 4.09, 0.544], [4.788, 4.961, 5.254], [4.355, 0.377, 10.264], [8.221, 2.092, 1.907], [8.452, 2.724, 6.514], [9.28, 8.857, 1.447], [2.516, 6.998, 6.97], [5.977, 7.073, 3.368], [6.913, 4.285, 3.445], [10.054, 0.159, 7.465], [1.594, 9.572, 6.106], [6.904, 9.311, 9.66], [1.476, 9.927, 1.454], [3.084, 8.089, 4.244], [5.091, 10.378, 4.889], [4.628, 7.571, 9.029], [7.68, 10.522, 6.731], [10.555, 7.866, 6.888], [7.9, 3.982, 9.038], [0.249, 2.011, 5.755], [4.228, 8.25, 1.075], [9.985, 10.633, 4.082], [8.85, 6.613, 2.725], [9.576, 3.882, 3.982], [1.741, 8.46, 9.493], [4.101, 5.543, 0.081], [3.157, 2.742, 8.503], [2.595, 2.757, 0.434], [8.319, 7.683, 5.056], [7.475, 9.648, 3.395], [5.689, 0.435, 2.074], [5.926, 3.017, 10.619], [0.986, 5.816, 4.676], [7.629, 5.31, 5.685], [3.972, 9.747, 7.301], [1.968, 3.94, 6.51], [0.801, 4.782, 1.695], [5.356, 7.484, 6.076], [2.875, 0.134, 3.728], [3.972, 5.183, 2.76], [5.126, 4.726, 7.805], [5.508, 1.759, 7.654], [4.245, 2.589, 2.536], [7.668, 1.536, 4.499], [1.643, 5.492, 9.555], [0.028, 1.526, 1.237], [7.311, 6.809, 7.883], [10.07, 5.18, 7.347], [0.415, 8.169, 3.637], [9.988, 9.366, 9.45], [1.254, 2.768, 3.291], [8.407, 1.328, 9.613]], "Sn": [[9.231, 8.753, 3.525], [0.756, 9.471, 7.98], [8.335, 10.365, 8.672], [9.253, 0.893, 5.761], [3.055, 7.151, 10.381], [1.374, 2.157, 7.395], [0.328, 8.661, 0.39], [10.179, 3.19, 2.21], [3.895, 0.766, 8.411], [8.929, 6.677, 6.708], [7.879, 2.823, 0.05], [1.409, 7.655, 5.361]], "Zn": [[1.38, 5.475, 7.599], [6.104, 8.715, 4.559], [5.173, 6.386, 1.563], [0.746, 3.852, 4.903], [6.189, 0.946, 6.012], [5.374, 9.768, 0.526], [0.628, 6.327, 2.833], [4.48, 1.979, 0.689], [1.147, 1.69, 10.39], [4.158, 6.514, 4.244], [6.083, 3.35, 8.693], [2.611, 3.796, 2.13], [2.76, 8.754, 2.41], [3.212, 4.11, 9.879]]}}, "structure_relaxed_by_dft": {"cubic_cell_side_angstrom": 10.666, "positions_angstrom": {"Ga": [[7.457, 6.064, 3.839], [7.935, 3.427, 4.785], [9.256, 3.561, 7.935], [5.063, 3.9, 3.619], [5.961, 5.768, 6.579], [6.446, 7.482, 9.367], [7.376, 0.703, 2.787], [4.533, 1.016, 3.515], [4.071, 7.906, 7.297], [8.481, 7.127, 0.975], [3.244, 10.281, 5.519], [0.178, 5.208, 10.628]], "In": [[0.999, 0.653, 2.93], [4.05, 3.337, 6.485]], "O": [[3.004, 1.295, 6.415], [0.129, 2.894, 8.777], [6.817, 6.761, 0.368], [9.937, 6.815, 10.539], [5.114, 2.366, 4.863], [1.717, 0.514, 8.723], [1.655, 7.287, 1.244], [9.357, 4.099, 0.541], [4.773, 4.951, 5.241], [4.335, 0.345, 10.24], [8.194, 2.108, 1.914], [8.412, 2.698, 6.511], [9.264, 8.846, 1.436], [2.503, 6.986, 6.943], [5.967, 7.051, 3.359], [6.891, 4.271, 3.412], [10.031, 0.176, 7.458], [1.575, 9.563, 6.085], [6.891, 9.276, 9.673], [1.485, 9.935, 1.413], [3.089, 8.102, 4.262], [5.087, 10.351, 4.872], [4.61, 7.555, 9.013], [7.657, 10.453, 6.722], [10.518, 7.863, 6.865], [7.858, 3.965, 9.016], [0.235, 2.007, 5.736], [4.228, 8.232, 1.085], [9.948, 10.605, 4.07], [8.856, 6.599, 2.716], [9.54, 3.882, 3.975], [1.751, 8.442, 9.465], [4.115, 5.524, 0.081], [3.154, 2.724, 8.474], [2.582, 2.746, 0.425], [8.305, 7.675, 5.043], [7.449, 9.603, 3.351], [5.673, 0.432, 2.047], [5.885, 3.013, 10.607], [0.966, 5.816, 4.659], [7.615, 5.288, 5.672], [3.963, 9.726, 7.279], [1.961, 3.929, 6.49], [0.801, 4.767, 1.679], [5.356, 7.474, 6.054], [2.869, 0.114, 3.684], [3.931, 5.189, 2.759], [5.081, 4.72, 7.796], [5.506, 1.725, 7.647], [4.214, 2.582, 2.535], [7.646, 1.513, 4.488], [1.664, 5.479, 9.527], [0.01, 1.525, 1.235], [7.294, 6.791, 7.87], [10.047, 5.174, 7.334], [0.435, 8.18, 3.616], [9.954, 9.328, 9.419], [1.247, 2.755, 3.288], [8.362, 1.283, 9.664]], "Sn": [[9.211, 8.729, 3.507], [0.756, 9.445, 7.96], [8.309, 10.33, 8.662], [9.221, 0.879, 5.752], [3.053, 7.13, 10.369], [1.365, 2.145, 7.37], [0.339, 8.648, 0.383], [10.146, 3.193, 2.205], [3.882, 0.755, 8.395], [8.905, 6.668, 6.695], [7.84, 2.83, 0.061], [1.397, 7.647, 5.341]], "Zn": [[1.385, 5.461, 7.578], [6.104, 8.695, 4.547], [5.169, 6.368, 1.572], [0.733, 3.852, 4.894], [6.181, 0.933, 6.003], [5.399, 9.728, 0.522], [0.65, 6.325, 2.808], [4.456, 1.947, 0.696], [1.141, 1.668, 10.369], [4.146, 6.516, 4.243], [6.043, 3.332, 8.672], [2.597, 3.797, 2.111], [2.783, 8.786, 2.415], [3.232, 4.097, 9.842]]}}, "run_times": ["r²SCAN response to a field in our DFT code, 4 runs (99 to 104 atoms): 28 to 36 s each on one H100."]}